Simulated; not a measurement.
{"fragment": "AlHI", "formula": "AlHI", "face": "θ-CuAl₂(101)", "about": "Part of a network of reactions for the thermal atomic layer deposition of CuAl2 on itself. The slab was cut from the crystal at rev-vdW-DF2's lattice (a = 6.044, c = 4.870 Å), and is 6.3 Å thick, with its lowest 42% of atoms held and Al and Cu outermost. In rev-vdW-DF2 its surface energy is 20% above that of the lowest face that was tried, (001), at chemical potentials midway between those of the film's equilibria with its two neighbouring solids. In rev-vdW-DF2's tests of this slab with Cl, CO and an adatom, a finer k-mesh than the energies' moved an energy of adsorption by up to 0.03 eV (2.5%), a wider cell (where the site was the same) by 0.01 eV (1.1%), and more held layers by 0.11 eV (10.4%), where the percentages are of those energies' mean size. By rev-vdW-DF2's static energies this ending would take up more Al even at the film's Al-poor limit, so a lone fragment here binds to a face that would probably be partly covered. The film is taken to be this form of the crystal, though it may grow in another, or be amorphous.", "method": "Plane-wave PAW DFT. rev-vdW-DF2 made the structures and vibrations, from starts that learned potentials proposed, and r²SCAN+rVV10, optB88-vdW and RPBE are single points on those structures. optB88-vdW is close kin to rev-vdW-DF2, so their agreement shows little, and RPBE has no dispersion, so it binds large fragments too weakly. A star marks what is adsorbed. Each fragment is alone in its cell on a clean face, where a film that grows is crowded and rough. Energies are electronic, with no zero-point energy unless they say so. The slab is Al48Cu24, with its lowest 30 atoms held, in a cell of 1.41 nm² by 22.5 Å, with a dipole correction. Its k-mesh is 2×2 shifted for structures and 3×3 shifted for energies, which are extrapolated from a Gaussian smearing of 0.2 eV. Each energy had a search for lower electronic states. rev-vdW-DF2's also tested for a magnet, and the other methods have spin only where it found one. Free molecules and solids were relaxed in rev-vdW-DF2 too, in cells and meshes of their own, and each method has one cutoff for them and the slab. Atoms count as bonded within 1.22 times the sum of their covalent radii plus 0.1 Å, and hollows of different stacking aren't told apart. Wavenumbers are with the slab held still, so by the reduced mass the stretch of a bond to one of its atoms is too low, by up to about half where that atom is much the lighter.", "search": "The learned potential PET-MAD relaxed 40 starts, which were made by docking it at random sites. It then tried 16 changes to the lowest. Another learned potential relaxed 96 more starts. DFT relaxed 5 of the proposed structures.", "known_errors": ["Against 9 binding energies of H, O and small molecules on Ru, Rh and Ir, derived from measurements, the mean absolute error was 0.33 eV (29% of the mean size) in rev-vdW-DF2, 0.49 (43%) in r²SCAN+rVV10, 0.33 (29%) in optB88-vdW and 0.29 (25%) in RPBE. In rev-vdW-DF2, all of them were too strong. RPBE's error is mostly that of NH₃ and two alkanes, which it binds too weakly or not at all. In rev-vdW-DF2, 7 differences between them of over 0.2 eV (0.61 on average) were 25% off, and 100% had the right sign. So rev-vdW-DF2 missed our pass mark (0.2 eV and 25%, with differences under 50% off and 85% right in sign). Trends between faces are barely tested. No measured case had a halogen, a precursor or a large ligand, or was on Mo or a compound.", "In all 26 whole reactions that were checked against tabulated enthalpies (of metal halides, carbonyls and RuO₄), all four methods put the way from the gaseous precursor to the film too far uphill, by a mean 1.6 to 1.9 eV a molecule (47% to 57% of the mean size). Their spread doesn't show this error, and how it's shared among the steps is unknown.", "A random 75 early fragments were searched again, about three times as hard and from another seed. In rev-vdW-DF2 that found a state over 0.1 eV lower (3% of a mean formation energy) in 6 of them, by at most 0.8 eV. The larger ones among them had had about 50 to 65 starts on PET-MAD, where later ones have 112."], "first_starts_that_became_something_else_on_PET-MAD": {"AlI* + H*": 8, "AlH* + I*": 2, "Al* + H* + I*": 2}, "formation_energy_eV": {"reaction": "Al(solid) + HI(g) → AlHI*", "rev-vdW-DF2": -1.57, "r²SCAN+rVV10": -1.69, "optB88-vdW": -1.7, "RPBE": -1.22, "range": "0.48 eV, 31% of their mean size (0.13 eV without RPBE)", "signs": "agree"}, "in_rev-vdW-DF2": {"bonded": "Al to 2 Al and 1 Cu; H to 1 Al", "bonds_to_the_slab_Å": {"Al1–Cu(s)": [2.38], "Al1–Al(s)": [2.75, 3.1], "H2–Al(s)": [1.8]}, "own_bonds_Å": {"Al1–H2": 1.7, "Al1–I3": 2.51}, "bader_charge_e": -0.05, "bader_charges_e": {"Al1": 1.47, "H2": -0.82, "I3": -0.7}, "work_function_eV": {"clean": 4.6, "with_it": 4.89}, "d_band_centre_of_the_bonded_atoms_when_clean_eV": -3.3, "largest_move_of_a_slab_atom_Å": 0.26, "wavenumbers_cm-1": "14 24 64 129 209 368 409 800 1485", "poses_and_their_eV_above_it_on_the_structures_mesh": [["Al to 2 Al and 1 Cu; H to 1 Al", 0.0], ["Al to 4 Al and 1 Cu; H to 1 Al", 0.01]], "structure_Å": "Al1 0.00 0.00 1.43; H2 -1.55 -0.68 1.25; I3 0.53 -0.32 3.86; Al(s) 0.60 -2.14 -0.74; Cu(s) 1.61 0.19 -0.32; Al(s) 0.19 2.32 -0.03; Al(s) -2.65 -1.39 0.01"}, "run_times": ["a search for a fragment's poses with the learned potential PET-MAD (75 atoms): 203 s on 16 vCPUs (Intel Xeon).", "relaxations with a learned potential, and not DFT (75 atoms): 14 s on one shared H100.", "rev-vdW-DF2 relaxation of a slab, 6 runs (72 to 75 atoms): 53 to 130 s each on 16 vCPUs (AMD EPYC, Intel Xeon).", "rev-vdW-DF2 single point on a slab, with a search for lower electronic states, 4 runs (72 to 75 atoms): 18 to 452 s each on 16 vCPUs (AMD EPYC, Intel Xeon).", "r²SCAN+rVV10 single point on a slab, with a search for lower electronic states, 2 runs (72 to 75 atoms): 152 to 155 s each on 16 vCPUs (AMD EPYC, Intel Xeon).", "optB88-vdW single point on a slab, with a search for lower electronic states, 2 runs (72 to 75 atoms): 28 to 100 s each on 16 vCPUs (AMD EPYC, Intel Xeon).", "RPBE single point on a slab, with a search for lower electronic states, 2 runs (72 to 75 atoms): 21 to 36 s each on 16 vCPUs (AMD EPYC, Intel Xeon).", "rev-vdW-DF2 force constants of an adsorbate by finite differences in the DFT code (75 atoms): 171 s on 16 vCPUs (AMD EPYC)."]}